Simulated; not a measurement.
{"film": "amorphous In–Ga oxide (In:Ga = 1:5)", "defect": "one H in an oxygen vacancy", "method": "Plane-wave PAW DFT in VASP 6.6.1, with the potentials In_d, Ga_d_GW, Zn, O and H, at 450 eV, in a periodic amorphous cell of about 72 metal atoms, made self-consistent at the one k-point (¼, ¼, ¼). Each run begins with a rough one in PBEsol, which in a charged cell gives a BRMIX warning, as it starts from neutral atoms. Every run is a single point at a structure that r²SCAN relaxed in our DFT code, in a cell that a learned potential had quenched. A defect's structure is a minimum from a search about one site. It needn't be the lowest there, nor its charge the stable one. The cell has one defect for about 100 O, and a uniform background cancels any charge. Its O are matched to the perfect film's by the least movement, which also names any vacant site, and a distance from the defect is from the nearest of that site and its H. r²SCAN and LAK are meta-GGAs, and HSE06 is a screened hybrid. A shift is a core electron's binding energy, as XPS sees it, less its element's mean in the perfect cell. An initial-state shift has no hole, and is that of the depth of r²SCAN's 1s level, for the metals too. A shift with the hole comes from the cost in total energy of taking an electron from one atom's O 1s, In 3d, Ga 2p or Zn 2p shell and out of the cell, while the valence electrons relax, without spin, and the atoms and the other core electrons are held. That cost less the 1s level's depth is set against its mean over eight O, or two atoms of that metal, drawn at random from the perfect cell, and the difference is added to the initial-state shift. A defect's cell is aligned with the perfect one on the levels of the half of the atoms that lie furthest from the defect. The atoms described are any hydroxyl's O, the nearest metal to any H on metal and, where electrons are trapped, the nearby metal or pair of metals whose spheres gain most s electrons in r²SCAN. Beside an H, those must also match the metals that hold the electrons in our DFT code. If that leaves no O or no metal, the most changed one is added, which is that within 4 Å whose 1s level the defect moves most, up or down. In, Ga and Zn count as bonded to O within 2.65, 2.35 and 2.5 Å, and to H within 2.45, 2.2 and 2.25, and H to O within 1.3.", "film's_making": "The film is modelled by 8 cubic, periodic and stoichiometric cells of 180 atoms, with no surface and no hydrogen of their own. A learned potential cooled each from a melt, at 10 K/ps from 1,900 to 700 K, at no pressure. r²SCAN relaxed the cells to zero pressure, though a cube keeps a shear stress of about 1 GPa, and aged them: it put a vacancy (neutral, and +2) or a proton at each O, or a hydride beside each metal atom, relaxed, undid that and relaxed again, and kept any form that was over 0.04 eV lower with no O–O or metal–metal bond. A wider search can still find lower ones. A sputtered or ALD film isn't made so, and its structure may differ.", "known_errors": "An initial-state shift can have the wrong sign beside a defect: in our first 450 or so defects, r²SCAN's hole added 0.4 to 1.0 eV at a hydroxyl, and took 0.3 to 1.0 eV from a metal with trapped electrons, 0.2 ± 0.1 from a hydride's metal and 0.1 ± 0.2 from an O beside a vacancy. Beside a charged defect that was alone, with no free carriers, the shifts would be roughly 0.2 eV higher for each positive charge and lower for each negative one, which can be 100% of them, and that isn't added. The few drawn atoms leave the zero of the shifts with a hole unsure by about 0.04 eV, or 8% of a shift of 0.5 eV. In five defects' cells, a cutoff of 600 eV or four k-points moved r²SCAN's shifts by at most 0.01 eV, or 2% of their mean size. Between gases, such shifts were within about 5% of those of PySCF with all electrons, though each metal had only two or three gases. No larger cell was tried, and no second code has repeated a film.", "lab_check": "Against hydroxyls' measured O 1s shifts in eight crystalline hydroxides and oxyhydroxides, r²SCAN's were 14% (0.16 eV) off on average, mostly too small, which passes our bar of 25%. LAK's and HSE06's were 12% off. In amorphous InGaZnO₄, ZnGa₂O₄ and ZnAl₂O₄, seven separations of O 1s from a metal's line, less the same in that metal's own oxide, were 92% (0.23 eV) off in r²SCAN, which misses that bar, though the sources themselves scatter by 0.1 to 0.3 eV. The shifts of metal–metal bonds in GaSe and InSe had the right sign and were 33% too small, but are too few for a test. No shift at a vacancy or a hydride was checked.", "series": "XPS shifts: single H atoms in oxygen vacancies in amorphous In–Ga oxide (In:Ga = 1:5)", "cell": {"name": "cell 8, site 131", "atoms_with_no_defect": "In12 Ga60 O108", "side_Å": 12.98, "film's_density_g/cm³": 5.5}, "charge": "−1", "hydrogen_is": "H on metal", "metals_about_the_vacant_site_in_the_perfect_film": "Ga3", "atoms_within_4_Å_of_the_defect_or_described_below,_by_their_numbers_in_this_cell,_xyz_in_Å": "the vacant site: 0.22 0.32 0.29; H 179: 0.00 0.00 0.00; Ga 55: 0.00 0.50 -1.50; Ga 42: 0.77 -0.78 1.35; O 170: 0.71 0.95 2.07; O 145: 1.59 1.75 -0.87; O 98: -2.14 -0.21 1.04; O 117: 0.93 -2.22 -0.12; Ga 48: 1.56 2.28 0.99; O 100: -1.47 -0.89 -1.85; O 85: -1.15 2.00 -1.75; O 73: 2.61 -1.06 1.39; Ga 68: -2.86 -0.89 -0.60; O 96: 0.02 3.37 0.67; O 142: 1.13 -0.04 -2.88; O 110: -0.04 -1.71 2.73; Ga 12: 2.79 -2.27 -0.14; In 10: -2.01 -2.15 2.09; Ga 50: -0.25 -3.60 -0.37; Ga 37: -2.69 0.93 2.38; Ga 40: -0.78 3.65 -0.95; O 165: 3.61 -1.01 -1.29; In 1: 0.10 1.78 4.02; Ga 65: 2.85 2.80 3.05", "about_this_form": ["Its H is bonded as at charge +1, and metals nearby trap the two further electrons. Except in Ga-rich films with no In, such forms nearly always lie over their site's form at +1 in HSE06, even with the Fermi level at the conduction edge."], "atoms": [{"line": "O 1s of atom 170", "is": "the most changed O within 4 Å", "neighbours_(and_how_many_O_each_metal_has)": "Ga at 1.87 Å (4 O), Ga at 1.91 Å (3 O), In at 2.20 Å (6 O)", "from_the_defect_Å": 1.95, "in_the_perfect_film": "Ga at 1.79 Å (4 O), Ga at 1.88 Å (4 O), In at 2.34 Å (6 O)", "moved_from_there_Å": 1.3, "initial-state_shift_in_r²SCAN_eV": -0.67, "of_which_the_change_from_the_perfect_film_eV": -0.66, "shift_with_the_hole_eV": {"r²SCAN": -0.95, "LAK": -0.97, "HSE06": -0.99}}, {"line": "Ga 2p of atom 55", "is": "the nearest metal to an H on metal", "neighbours": "O at 1.86, 1.91, 2.06 and 2.12 Å; H at 1.58 Å; nearest metal Ga at 3.17 Å", "from_the_defect_Å": 1.58, "in_the_perfect_film": "O at 1.86, 1.87, 1.91 and 1.92 Å; nearest metal Ga at 2.93 Å", "moved_from_there_Å": 0.13, "initial-state_shift_in_r²SCAN_eV": 0.33, "of_which_the_change_from_the_perfect_film_eV": -0.04, "shift_with_the_hole_eV": {"r²SCAN": 0.08, "LAK": 0.09, "HSE06": 0.09}}, {"line": "Ga 2p of atom 48", "is": "a metal with a share of the trapped electrons", "neighbours": "O at 1.91, 1.91 and 1.94 Å; nearest metal Ga at 2.49 Å", "from_the_defect_Å": 2.48, "in_the_perfect_film": "O at 1.79, 1.82, 1.85 and 1.87 Å; nearest metal Ga at 2.93 Å", "moved_from_there_Å": 0.64, "s_electrons_gained_in_r²SCAN": 0.1, "initial-state_shift_in_r²SCAN_eV": -0.21, "of_which_the_change_from_the_perfect_film_eV": -0.24, "shift_with_the_hole_eV": {"r²SCAN": -0.62, "LAK": -0.65, "HSE06": -0.65}}, {"line": "Ga 2p of atom 65", "is": "a metal with a share of the trapped electrons", "neighbours": "O at 1.89, 1.89 and 1.94 Å; nearest metal Ga at 2.49 Å", "from_the_defect_Å": 4.55, "in_the_perfect_film": "O at 1.84, 1.85, 1.88 and 1.88 Å; nearest metal In at 2.97 Å", "moved_from_there_Å": 0.41, "s_electrons_gained_in_r²SCAN": 0.09, "initial-state_shift_in_r²SCAN_eV": -0.08, "of_which_the_change_from_the_perfect_film_eV": -0.23, "shift_with_the_hole_eV": {"r²SCAN": -0.49, "LAK": -0.52, "HSE06": -0.53}}], "other_atoms_within_4_Å": {"columns": "the atom (and its neighbours), its distance from the defect in Å, its initial-state shift in r²SCAN, and the change in that from the perfect film, in eV", "rows": ["Ga 42 (4 O and 1 H, was 4 O) 1.63 -0.06 -0.14", "O 145 (Ga3, was Ga2) 2.30 -0.01 0.18", "O 98 (InGa2) 2.38 -0.04 0.01", "O 117 (Ga3) 2.41 0.08 -0.43", "O 100 (Ga3) 2.53 -0.10 -0.25", "O 85 (InGa2) 2.89 0.46 0.01", "O 73 (Ga3) 2.97 -0.17 -0.26", "Ga 68 (5 O) 3.05 0.14 -0.07", "O 96 (Ga3) 3.07 0.13 -0.24", "O 142 (Ga3) 3.10 0.30 0.00", "O 110 (InGa2) 3.19 -0.26 -0.53", "Ga 12 (5 O) 3.60 0.03 -0.21", "In 10 (6 O, was 5 O) 3.61 -0.17 -0.36", "Ga 50 (4 O) 3.63 -0.06 -0.31", "Ga 37 (4 O) 3.63 0.20 -0.05", "Ga 40 (4 O) 3.69 0.01 -0.09", "O 165 (InGa2) 3.97 0.16 -0.05", "In 1 (6 O) 4.00 -0.77 -0.20"]}, "initial-state_shifts_in_r²SCAN_of_the_cell's_107_O": {"mean_change_from_the_perfect_film_of_the_11_within_4_Å_eV": -0.2, "greatest_eV": {"here": 0.92, "at_the_same_sites_in_the_perfect_film": 0.89}, "number_over_+0.8_eV": {"here": 2, "at_the_same_sites_in_the_perfect_film": 1}}, "rough_addition_to_the_shifts_beside_the_defect_if_it_were_alone,_with_no_background_or_free_carriers,_as_a_point_charge_in_the_film's_calculated_static_permittivity_eV": -0.22, "mean_seconds_for_one_hole_on_16_vCPUs,_with_the_last_two_starting_from_r²SCAN's_orbitals": {"the start in PBEsol": 276, "r²SCAN": 416, "LAK": 488, "HSE06": 2937}, "run_times": ["r²SCAN ground state, with core levels and field gradients, in VASP, 2 runs (180 atoms): 571 to 735 s each on 16 vCPUs (Intel Xeon).", "single points with a core hole in r²SCAN, then LAK, then HSE06, in VASP, 4 runs (180 atoms): 3,690 to 4,723 s each on 16 vCPUs (AMD EPYC, Intel Xeon).", "LAK ground state, with core levels and field gradients, in VASP (180 atoms): 863 s on 16 vCPUs (AMD EPYC).", "HSE06 ground state, with core levels and field gradients, in VASP (180 atoms): 3,443 s on 16 vCPUs (AMD EPYC)."]}